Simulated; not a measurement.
{"formula": "Sc2Au2Zn15", "space_group": "R-3m", "property": "optical response and colour of a metal", "method": {"name": "r²SCAN", "program": "dft", "known_error": "In our tests on 21 metals, its reflectance near 633 nm missed the measured one by 4 percentage points in the median, but by 19 to 28 in copper, TiN and AuAl₂, and in an earlier test by 38 in VN."}, "notes": ["The spectrum is that of independent particles, without local fields or spin–orbit coupling. The free electrons' damping isn't calculated, but taken as 0.1 eV. The transitions between bands are smeared by 0.1 eV, and their lifetimes, which would smooth peaks and dips, are left out.", "A reflectance is a flat surface's at normal incidence, and the colour is that of its mirror reflection in daylight. They and ε are means over polarisations. The film is free-standing and has that mean ε, and the sunlight is AM1.5G. The sphere is far smaller than the wavelength, and a value for a range is a mean over photon energy. The dip is the lowest clear local minimum from 390 to 750 nm, and its place is only rough.", "The lowest plasmon is taken as the first energy at which ε₁ rises through zero with an ε₂ under 2, or under 5 if that zero is sharp. The strongest peak of energy loss can lie far higher. Over 8 eV ε₁ often grazes zero, so the plasmon can be many eV wide, and another zero could have counted. Its energy hasn't been tested against measurement."], "structure": {"cell": {"a": 8.827, "c": 12.904}, "sites": [["Sc", "6c", 0, 0, 0.3404], ["Au", "6c", 0, 0, 0.1126], ["Zn", "9d", 0.5, 0, 0.5], ["Zn", "18f", 0.3018, 0, 0], ["Zn", "18h", 0.1599, 0.8401, 0.486]], "relaxed_in": "r²SCAN", "starting_structure": "a calculated one from the Alexandria database"}, "values": {"unscreened_plasma_energy_of_free_electrons_eV": 4.15, "least_unscreened_plasma_energy_over_polarisations_eV": 3.9, "polarisation_of_plasmon_and_onset": "along c", "lowest_plasmon_eV": 12.42, "interband_onset_eV": null, "reflectance_percent": {"450 nm": 57, "550 nm": 54, "633 nm": 55, "650 nm": 55}, "permittivity_at_633_nm": {"ε1": -1.1, "ε2": 20}, "dip_in_reflectance": {"wavelength_nm": 600, "reflectance_percent": 54}, "interband_ε2": {"0.5 eV": 139, "0.75 eV": 64, "1 eV": 42, "1.25 eV": 29, "1.5 eV": 20, "2 eV": 20, "3 eV": 22, "5 eV": 5.3}, "plasmonic_quality_−ε1/ε2_at_633_nm": 0.06, "colour_CIELAB": {"L*": 79, "a*": 1, "b*": -3, "C*": 3}, "sunlight_absorbed_by_an_opaque_piece_percent": 35, "daylight_through_a_10_nm_film_percent": 21, "width_of_hyperbolic_range_eV": 0.0, "absorption_of_a_small_sphere_in_water_um2_per_um3": {"400 to 700 nm": 12, "700 to 1350 nm": 4.9}, "mean_interband_ε2_from_800_to_2500_nm": 50}, "ground_state": {"method": "r²SCAN", "program": "dft", "energy_above_hull_meV_per_atom": 11, "magnetic_order": "none"}, "notes_on_the_results": {"notes": ["The free electrons' plasma energy is 4.15 eV (3.9 across c and 4.6 along c). The plasmon is given for light polarised along c, where the crystal conducts best. With the transitions between bands, the lowest plasmon lies at 12.42 eV, where that polarisation's ε₁ rises through zero and ε₂, with the free electrons' part, is 0.99.", "For light polarised along c, the ε₂ of the transitions between bands is already over 1 at 0.3 eV, the lowest energy that is looked at, so no onset is given. A clear window, in which it stays under 1 just above the plasmon, is looked for only where the plasmon lies under 5 eV.", "The absorption of a small sphere of it in water has no strong, clear peak between 0.5 and 5 eV, but rises to 67 μm² per μm³ by 5 eV. The sphere's plasmon needs ε₁ near −3.5 and a small ε₂.", "From 1.99 eV to 2.64 eV, ε₁ is negative for one polarisation and positive for another. But to count as hyperbolic it has to be larger in size than ε₂ in both, and no such range is 0.05 eV wide. Within that stretch it comes nearest at 2.50 eV, where ε is 1.9 + 23i across c and −1.8 + 21i along c."]}, "run_times": {"this_property": ["r²SCAN single point with independent-particle optics (19 atoms, 200 k-points, 219 bands, k·p interpolation between the k-points): 3.8 min on 4 vCPUs (Intel Xeon)."]}}